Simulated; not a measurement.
{"formula": "Rh4Zn3As", "space_group": "P4/mmm", "property": "orbital make-up of the electronic states", "method": {"name": "r²SCAN, with Löwdin's projections of the states", "program": "our DFT code", "known_error": "In our tests on 61 crystals, our DFT code and VASP agreed within 0.05 eV on a centre and 1 point on a share nine times in ten, but another choice of orbitals often changes a share by 10 to 60% of itself, and typically moves a centre by 0.1 eV, or by 0.3 for an early metal's d and 0.7 for a metal's p."}, "notes": ["Our DFT code projects the states on free atoms' orbitals, made orthogonal by Löwdin's method, and our own script averages over energy, so counts and shares are approximate.", "A shell's centre is the mean energy of the middle 80% of its filled states, over all its element's atoms, and its marks are the means around their 10% and 90% points. Its count includes its share of the bonds, so a formally empty shell has one too.", "In our tests against measurement (in arXiv:1505.05245 and arXiv:2007.11150), r²SCAN put the d states of Zn and Cd 1.6 to 3.2 eV too high.", "Energies are from the Fermi level, and states are counted down to −12 eV, or −17 for Zn 3d, As 4s and As 4p. A shell may have gaps between its marks, so its centre is a mean and needn't be a level. Weight in a distant band can pull a mark far out, and the centre too.", "Densities of states are of both spins, and are converged to about 5%, except beside narrow peaks and in dips. Those at the Fermi level are averaged over about 0.1 eV, so beside a steep edge they take in its tail.", "The rest of the states lies in shells that aren't named, such as most elements' outer s, or in no orbital, as between the atoms. Most metals' empty p shells aren't projected on, so their neighbours' counts and shares take in part of that weight."], "values": {"filled_shells": {"Rh 4d": {"electrons_per_atom": 8.6, "centre_eV": -2.72, "lower_mark_eV": -5.6, "upper_mark_eV": -1.1}, "Zn 3d": {"electrons_per_atom": 10.0, "centre_eV": -7.4, "lower_mark_eV": -7.8, "upper_mark_eV": -6.4}, "As 4s": {"electrons_per_atom": 1.6, "centre_eV": -12.88, "lower_mark_eV": -13.6, "upper_mark_eV": -6.6}, "As 4p": {"electrons_per_atom": 3.5, "centre_eV": -5.74, "lower_mark_eV": -8.0, "upper_mark_eV": -2.4}}, "states_at_the_fermi_level_per_eV_per_atom": 0.25, "mean_states_per_eV_per_atom_in_ranges_from_the_fermi_level": {"−1.5 to 0 eV": 0.7, "−0.3 to 0 eV": 0.25, "0 to 0.3 eV": 0.24, "0 to 1.5 eV": 0.45}, "shares_at_the_fermi_level_percent": {"Rh 4d": 71, "As 4p": 7, "As 4s": 4, "Zn 3d": 1, "the rest": 16}, "states_at_the_fermi_level_per_eV_per_atom_of_its_element": {"Rh 4d": 0.36, "Zn 3d": 0.008, "As 4s": 0.088, "As 4p": 0.14}}, "structure": {"cell": {"a": 4.233, "c": 5.99}, "sites": [["Rh", "4i", 0, 0.5, 0.2583], ["Zn", "1a", 0, 0, 0], ["Zn", "1b", 0, 0, 0.5], ["Zn", "1c", 0.5, 0.5, 0], ["As", "1d", 0.5, 0.5, 0.5]], "relaxed_in": "r²SCAN", "starting_structure": "a calculated one from the Alexandria database"}, "ground_state": {"method": "r²SCAN", "program": "our DFT code", "energy_above_hull_meV_per_atom": 33, "magnetic_order": "none"}, "notes_on_the_results": {"notes": ["Within 1.5 eV of the Fermi level the density of states, per eV and atom and averaged over about 0.1 eV, is highest (1.53) at −1.40 eV. Within 1.5 eV of the Fermi level it is lowest (0.22) at +0.10 eV."]}, "run_times": {"this_property": ["Our DFT code, r²SCAN single point with density of states (8 atoms, 486 k-points, 2,816-point k-mesh for the density of states): 13 s on 16 vCPUs (AMD EPYC)."]}}